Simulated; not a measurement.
{"formula": "K2Si4O9", "space_group": "P6_3/m", "property": "relaxed structure and ground state", "method": {"name": "r²SCAN", "program": "dft", "in_general": "The crystal is relaxed with density functional theory in a plane-wave PAW code, using r²SCAN, a meta-GGA functional, with spin. DFT starts from a learned potential's guess (PET-MAD or PET-OMat) where that lies near the starting structure, and from the starting structure too where the guess goes far. A few collinear magnetic orders are tried wherever a moment survives, and the relaxation keeps the starting symmetry unless such an order lowers it. All this is at 0 K, for perfectly ordered crystals, without zero-point energy, spin–orbit coupling, a Hubbard U or long-range dispersion forces."}, "structure": {"cell": {"a": 6.615, "c": 9.532}, "sites": [["K", "4f", "1/3", "2/3", 0.0569], ["Si", "2b", 0, 0, 0], ["Si", "6h", 0.3652, 0.1307, 0.25], ["O", "6h", 0.4907, 0.4173, 0.25], ["O", "12i", 0.0212, 0.7896, 0.6061]], "relaxed_in": "r²SCAN", "starting_structure": "a measured one from the Crystallography Open Database", "before_relaxation": {"space_group": "P6_3/m", "cell": {"a": 6.612, "c": 9.51}, "sites": [["K", "4f", "1/3", "2/3", 0.0578], ["Si", "2b", 0, 0, 0], ["Si", "6h", 0.3653, 0.1319, 0.25], ["O", "6h", 0.4915, 0.4181, 0.25], ["O", "12i", 0.023, 0.7909, 0.6061]]}}, "values": {"volume_Å3_per_atom": 12.04, "density_g_per_cm3": 3.08, "formation_energy_eV_per_atom": -2.862, "cohesive_energy_eV_per_atom": 5.92, "band_gap_eV": 5.57, "least_direct_gap_eV": 5.89, "magnetic_order": "none"}, "measured": ["Measured at an unlisted temperature: a = 6.612 Å and c = 9.510 Å (Swanson and Prewitt, American Mineralogist 68, 581, 1983; COD 9000877). That crystal was made under high pressure. The relaxed volume is 0.3% larger. In the measured cell, the relaxed fractional coordinates put every atom within 0.02 Å of its measured place."], "notes_on_the_results": {"notes": ["Relaxed K₂Si₄O₉: space group P6_3/m, 30 atoms in the primitive cell, 12.04 Å³ per atom, 3.08 g/cm³", "Neighbours: K has 12 O at 2.78 to 3.30 Å. Si1 has 6 O at 1.78 Å [SiO₆ octahedron]. Si2 has 4 O (2 at 1.60, 1 at 1.65 and 1 at 1.66 Å) [SiO₄ tetrahedron, angles 104 to 119°]. O1 has 2 Si at 1.65 and 1.66 Å (134° apart) and 4 K (2 at 2.98 and 2 at 3.30 Å). O2 has 2 Si at 1.60 and 1.78 Å (142° apart) and 2 K at 2.78 and 3.00 Å. The shortest Si–Si distance is 3.05 Å, K–Si 3.41 Å and K–K 3.68 Å.", "Formation energy: −2.862 eV per atom, from bcc K (space group Im-3m), Si (space group Fd-3m) and O₂ molecules.", "Cohesive energy: 5.92 eV per atom, from free atoms. The elements' own are K 0.85, Si 4.67, O 2.84. The calculated values leave out spin–orbit coupling, which hardly changes the cohesive energy of this crystal. That estimate has only the changes in the elements' own cohesive energies.", "Magnetism: no moments survive from a start with parallel spins.", "Band gap (r²SCAN): 5.57 eV, indirect, from M to Γ. The least direct gap is 5.89 eV, at Γ."]}, "run_times": {"this_calculation": ["The learned potential PET-MAD, first guess at the structure, which DFT may not use (30 atoms): 11 s on 4 vCPUs (AMD EPYC).", "r²SCAN single point (30 atoms, 48 k-points, spin-polarised): 12 s on 4 vCPUs (AMD EPYC 9R45).", "r²SCAN single point (30 atoms, 144 k-points): 7 s on 16 vCPUs (AMD EPYC).", "r²SCAN relaxation (30 atoms, 48 k-points, 4 steps): 14 s on 4 vCPUs (Intel Xeon 6975P-C).", "r²SCAN single point with band energies, 2 runs (30 atoms, 48 k-points): 21 s (bands at 24 k-points) and 29 s (bands at 59 k-points) on 4 vCPUs (Intel Xeon).", "Together these used 7.7 vCPU-minutes."]}}